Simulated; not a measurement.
{"formula": "Sc2Mn2GeSiC", "space_group": "Cm", "property": "relaxed structure and formation energy", "method": {"name": "r²SCAN", "program": "dft", "known_error": "On magnetic metals in our tests, it missed measured formation enthalpies by 0.08 eV per atom and volumes by 2% on average. Its competing phases and elements may have used any of our builds. Put on one zero, their energies agreed within 0.13 meV per atom in nine of ten, but about one magnetic run in fifty ended in another state."}, "notes": ["A learned potential took the relaxation's first steps, and DFT finished it. No distortion of lower symmetry was looked for, except any that an order of spins or orbitals brings, so the crystal may be unstable against one.", "The hull is built from a list of measured and predicted phases of these elements, in the same method. Most of those were relaxed by a learned potential and then loosely by DFT, which in a few left the potential's cell as it was.", "In our tests the cohesive energies of 22 transition metals missed by 0.4 eV per atom on average, and a compound carries its elements' errors in proportion.", "The states at the Fermi level are averaged over about 0.1 eV.", "A label such as Sc1 counts that element's sites, in the structure's order.", "Our list of phases has no other structure of this formula, so none was compared.", "r²SCAN can give a metal moments that are too large, or that the real one lacks, and can choose the wrong order."], "values": {"formation_energy_eV_per_atom": -0.59, "energy_above_hull_meV_per_atom": 24, "cohesive_energy_eV_per_atom": 4.97, "band_gap_eV": 0.0, "states_at_fermi_level_per_eV_per_atom": 0.47, "unenhanced_sommerfeld_coefficient_mJ_per_K2_per_mol_of_atoms": 1.11, "density_g_per_cm3": 4.99, "volume_Å3_per_atom": 14.84, "magnetic_order": "ferrimagnetic", "kind_of_order_is_decided_in_this_method": true, "net_moment_μB_per_formula_unit": 0.32, "dimensions_of_bonding": 3, "is_polar": true, "nearest_neighbours_Å": {"Mn–C": 1.84, "Mn–Si": 2.34, "Sc–C": 2.39, "Mn–Ge": 2.41}, "neighbours": {"Sc1": "2 C at 2.39 Å (98° apart), 2 Ge at 2.86 Å, 3 Si (1 at 2.88 and 2 at 3.02 Å), 5 Mn (2 at 2.98, 2 at 3.04 and 1 at 3.22 Å) and 1 Sc at 3.16 Å", "Sc2": "2 C at 2.41 Å (97° apart), 2 Si at 2.86 Å, 3 Ge (1 at 2.93 and 2 at 2.99 Å), 5 Mn (2 at 3.03, 2 at 3.07 and 1 at 3.24 Å) and 1 Sc at 3.16 Å", "Mn1": "1 C at 1.84 Å, 2 Si at 2.34 Å, 1 Ge at 2.54 Å, 2 Mn at 2.63 Å and 5 Sc (2 at 3.03, 2 at 3.04 and 1 at 3.22 Å)", "Mn2": "1 C at 1.86 Å, 2 Ge at 2.41 Å, 1 Si at 2.47 Å, 2 Mn at 2.63 Å and 5 Sc (2 at 2.98, 2 at 3.07 and 1 at 3.24 Å)", "Ge": "3 Mn (2 at 2.41 and 1 at 2.54 Å), 1 Si at 2.44 Å and 5 Sc (2 at 2.86, 1 at 2.93 and 2 at 2.99 Å)", "Si": "3 Mn (2 at 2.34 and 1 at 2.47 Å), 1 Ge at 2.44 Å and 5 Sc (2 at 2.86, 1 at 2.88 and 2 at 3.02 Å)", "C": "2 Mn at 1.84 and 1.86 Å (179° apart) and 4 Sc (2 at 2.39 and 2 at 2.41 Å) [CMn₂Sc₄ octahedron, angles 82 to 98°]"}, "shortest_distances_of_other_pairs_Å": {"Ge–Ge": 3.61, "Si–Si": 3.61}, "lowest_mixture_of_other_formulas": [{"formula": "Sc2Mn2Ge2C", "space_group": "I4/mmm", "share_of_atoms": 0.5, "formation_energy_eV_per_atom": -0.613, "structure_is_from": "Alexandria"}, {"formula": "Sc2Mn2Si2C", "space_group": "C2/m", "share_of_atoms": 0.5, "formation_energy_eV_per_atom": -0.615, "structure_is_from": "OQMD"}], "energy_above_that_mixture_meV_per_atom": 24}, "structure": {"cell": {"a": 10.533, "b": 3.614, "c": 6.738, "beta": 125.88}, "sites": [["Sc", "2a", 0, 0, 0], ["Sc", "2a", 0.1285, 0, 0.5582], ["Mn", "2a", 0.361, 0, 0.1905], ["Mn", "2a", 0.7627, 0, 0.3547], ["Ge", "2a", 0.4268, 0, 0.6178], ["Si", "2a", 0.7077, 0, 0.9451], ["C", "2a", 0.5618, 0, 0.2762]], "relaxed_in": "r²SCAN", "before_relaxation": {"source": "a calculated one from the Open Quantum Materials Database", "space_group": "Cm", "cell": {"a": 10.33, "b": 3.613, "c": 6.621, "beta": 125.35}, "sites": [["Sc", "2a", 0, 0, 0], ["Sc", "2a", 0.1319, 0, 0.5688], ["Mn", "2a", 0.3617, 0, 0.1951], ["Mn", "2a", 0.7634, 0, 0.3578], ["Ge", "2a", 0.4243, 0, 0.613], ["Si", "2a", 0.7134, 0, 0.9594], ["C", "2a", 0.5633, 0, 0.2797]]}}, "notes_on_the_results": {"notes": ["The formation energy is relative to hcp Sc (ferromagnetic in r²SCAN, unlike the real metal; the moments lower that metal by about 40 meV per Sc atom), antiferromagnetic δ-Mn (lower in r²SCAN than its usual form), diamond Ge, diamond Si and graphite."]}, "run_times": {"relaxation_and_ground_state": ["The learned potential PET-OMat, first guess at the structure, which DFT may not use (7 atoms): 9 s on 4 vCPUs (Intel Xeon).", "r²SCAN single point, 3 runs (7 atoms): from 13 s (450 k-points, light settings) to 19 s (108 k-points, spin-polarised) on 4 vCPUs (AMD EPYC), summing to 49 s.", "r²SCAN single point, 37 runs (spin-polarised): from 10 s (7 atoms, 480 k-points, light settings) to 48 s (14 atoms, 480 k-points) on 16 vCPUs (AMD EPYC), summing to 14 min.", "r²SCAN relaxation, 8 runs (spin-polarised): from 24 s (7 atoms, 400 k-points, 7 steps) to 39 s (14 atoms, 200 k-points, 6 steps) on 16 vCPUs (AMD EPYC), summing to 3.9 min.", "r²SCAN single point with band energies (7 atoms, 882 k-points, bands at 596 k-points, spin-polarised): 38 s on 16 vCPUs (AMD EPYC).", "Together these used 5.1 vCPU-hours."]}}